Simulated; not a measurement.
{"series": "Scattering at the faces of Cu (fcc), with a thin quenched layer of Al2O3", "what_changes": "the face", "about": "These values are gathered from the members' own records, and the series may have further members that aren't given here. A pair of members is compared in the methods that have both. The methods disagree on it if two put it in opposite orders, each by more than any stated margin, and it's otherwise too close to tell if one is within that margin. Signs are counted likewise. A percentage is null where the mean size is within the margin. Agreement between methods doesn't show that they're right.", "quantities": [{"quantity": "drift_lost", "methods_and_checks": ["Plane-wave PAW DFT in the DFT code gave the probabilities with which the face reflects each Bloch state at the Fermi level of a half-infinite crystal into each other one. Boltzmann's equation then gave what that costs a current along the face, with the crystal's own band velocities and one mean free path for all states. Nothing is fitted. Structures were relaxed in r²SCAN (with rVV10 under a sheet), in cells about 1 nm wide, but for steps and ordered layers. A learned potential first relaxed any defects and roughness, and annealed or melted any cover that was laid at random, which may have ordered. All methods share those structures. Faces and their endings were chosen by their geometry, and not by their energies. drift_lost is 0 for a face that keeps every electron's velocity along it, and 1 for a diffuse one, and it passes 1 where electrons are turned back. One minus it is the specularity that gives a thick film the same resistivity under Fuchs' boundary condition on this crystal's own Fermi surface. That isn't the one that the free-electron formula would fit, nor the share that keeps its wavevector. The added resistivity times the thickness is for one such face on a film that is much thicker than the mean free path, and doesn't depend on that path. Both are means over the current's directions in the face, unless one is named. A point defect's cross-section is the rise in drift_lost over the flat bare face's, times the area for each defect. The atoms are frozen. Left out are roughness on scales beyond the cell, any conduction by surface states or by a covering layer itself, collisions while an electron lingers at the face, and a thin film's own quantised bands. This method missed its lab check. The main method differed from 14 measured rises in resistivity of thin single-crystal films, of 6 elemental metals, by a factor of 1.8 on average (all too low), with a guessed roughness or cover and the other face diffuse. In the one magnet it was over fourfold too low. It differed from 12 measured effects of covering or roughening a face by a factor of 2.0 on average, and on differences between one metal's covers did hardly better than predicting none. Nearly all of those measurements are from one laboratory. No compound has a firm check. Earlier calculations of scattering at faces missed too. For adsorbates in eight small cells, a cutoff of 570 eV, a thicker slab and a denser self-consistent mesh each moved drift_lost by at most 1.5%, four times the summed k-points by at most 3% (but one bare face's by 7%), and a deeper and finer relaxation by at most 6%. Cells 1.5 times as wide moved it by at most 3% for four rough faces and by +13% for an oxidised one, and raised four lone adsorbates' cross-sections by 0 to 23%. A smearing of 0.2 eV can itself change a face's reflections. Quantum wave packets, in tight-binding models fitted to DFT, were run on wide unrelaxed films 4 to 10 nm thick, with a lifetime of 15 fs. Their rise over the bulk's resistivity was the following multiple of this model's for the same finite film: 1.07 to 1.4 for rough Cu(111) and Cu(100), 1.4 to 1.6 for rough Rh(111), 1.6 to 2.4 for rough Mo(100), 0.8 to 0.9 for flat Cu(111), 1.2 to 1.3 for flat Rh(111), and 1.6 to 1.9 for flat Mo(100). On flat Cu(100) they gave a rise of 2 to 4%, where this model gives under 0.5%."], "members": [{"member": "Cu(111)", "note": "Its two samples' drift_lost differs by 0.08.", "r²SCAN": 0.646, "PBEsol": 0.633, "LAK": 0.662}, {"member": "Cu(100)", "note": "Its two samples' drift_lost differs by 0.07.", "r²SCAN": 0.501, "PBEsol": 0.489, "LAK": 0.512}, {"member": "Cu(110)", "note": "Its two samples' drift_lost differs by 0.22.", "r²SCAN": 0.447, "PBEsol": 0.435, "LAK": 0.459}], "agreement": {"margin": 0.02, "all methods": {"on_each_member's_sign": {"agree": 3, "disagree": 0}, "on_each_pair's_order": {"agree": 3, "disagree": 0}}, "PBEsol against r²SCAN": {"on_each_member's_sign": {"agree": 3, "disagree": 0}, "on_each_pair's_order": {"agree": 3, "disagree": 0}, "mean_difference": -0.0123, "mean_absolute_difference_as_percent_of_the_mean_size": 2.3, "mean_absolute_difference_in_changes_between_members_as_percent_of_their_mean_size": 0.5}, "LAK against r²SCAN": {"on_each_member's_sign": {"agree": 3, "disagree": 0}, "on_each_pair's_order": {"agree": 3, "disagree": 0}, "mean_difference": 0.013, "mean_absolute_difference_as_percent_of_the_mean_size": 2.4, "mean_absolute_difference_in_changes_between_members_as_percent_of_their_mean_size": 2.5}}}, {"quantity": "one face's added resistivity times the film's thickness, in µΩ cm nm", "methods_and_checks": ["Plane-wave PAW DFT in the DFT code gave the probabilities with which the face reflects each Bloch state at the Fermi level of a half-infinite crystal into each other one. Boltzmann's equation then gave what that costs a current along the face, with the crystal's own band velocities and one mean free path for all states. Nothing is fitted. Structures were relaxed in r²SCAN (with rVV10 under a sheet), in cells about 1 nm wide, but for steps and ordered layers. A learned potential first relaxed any defects and roughness, and annealed or melted any cover that was laid at random, which may have ordered. All methods share those structures. Faces and their endings were chosen by their geometry, and not by their energies. drift_lost is 0 for a face that keeps every electron's velocity along it, and 1 for a diffuse one, and it passes 1 where electrons are turned back. One minus it is the specularity that gives a thick film the same resistivity under Fuchs' boundary condition on this crystal's own Fermi surface. That isn't the one that the free-electron formula would fit, nor the share that keeps its wavevector. The added resistivity times the thickness is for one such face on a film that is much thicker than the mean free path, and doesn't depend on that path. Both are means over the current's directions in the face, unless one is named. A point defect's cross-section is the rise in drift_lost over the flat bare face's, times the area for each defect. The atoms are frozen. Left out are roughness on scales beyond the cell, any conduction by surface states or by a covering layer itself, collisions while an electron lingers at the face, and a thin film's own quantised bands. This method missed its lab check. The main method differed from 14 measured rises in resistivity of thin single-crystal films, of 6 elemental metals, by a factor of 1.8 on average (all too low), with a guessed roughness or cover and the other face diffuse. In the one magnet it was over fourfold too low. It differed from 12 measured effects of covering or roughening a face by a factor of 2.0 on average, and on differences between one metal's covers did hardly better than predicting none. Nearly all of those measurements are from one laboratory. No compound has a firm check. Earlier calculations of scattering at faces missed too. For adsorbates in eight small cells, a cutoff of 570 eV, a thicker slab and a denser self-consistent mesh each moved drift_lost by at most 1.5%, four times the summed k-points by at most 3% (but one bare face's by 7%), and a deeper and finer relaxation by at most 6%. Cells 1.5 times as wide moved it by at most 3% for four rough faces and by +13% for an oxidised one, and raised four lone adsorbates' cross-sections by 0 to 23%. A smearing of 0.2 eV can itself change a face's reflections. Quantum wave packets, in tight-binding models fitted to DFT, were run on wide unrelaxed films 4 to 10 nm thick, with a lifetime of 15 fs. Their rise over the bulk's resistivity was the following multiple of this model's for the same finite film: 1.07 to 1.4 for rough Cu(111) and Cu(100), 1.4 to 1.6 for rough Rh(111), 1.6 to 2.4 for rough Mo(100), 0.8 to 0.9 for flat Cu(111), 1.2 to 1.3 for flat Rh(111), and 1.6 to 1.9 for flat Mo(100). On flat Cu(100) they gave a rise of 2 to 4%, where this model gives under 0.5%."], "members": [{"member": "Cu(111)", "note": "Its two samples' drift_lost differs by 0.08.", "r²SCAN": 7.54, "PBEsol": 7.31, "LAK": 7.77}, {"member": "Cu(100)", "note": "Its two samples' drift_lost differs by 0.07.", "r²SCAN": 5.72, "PBEsol": 5.61, "LAK": 5.83}, {"member": "Cu(110)", "note": "Its two samples' drift_lost differs by 0.22.", "r²SCAN": 5.88, "PBEsol": 5.7, "LAK": 6.05}], "agreement": {"margin": 0.3, "all methods": {"on_each_member's_sign": {"agree": 3, "disagree": 0}, "on_each_pair's_order": {"agree": 2, "disagree": 0, "too_close_to_tell": 1}}, "PBEsol against r²SCAN": {"on_each_member's_sign": {"agree": 3, "disagree": 0}, "on_each_pair's_order": {"agree": 2, "disagree": 0, "too_close_to_tell": 1}, "mean_difference": -0.173, "mean_absolute_difference_as_percent_of_the_mean_size": 2.7, "mean_absolute_difference_in_changes_between_members_as_percent_of_their_mean_size": 6.6}, "LAK against r²SCAN": {"on_each_member's_sign": {"agree": 3, "disagree": 0}, "on_each_pair's_order": {"agree": 2, "disagree": 0, "too_close_to_tell": 1}, "mean_difference": 0.17, "mean_absolute_difference_as_percent_of_the_mean_size": 2.7, "mean_absolute_difference_in_changes_between_members_as_percent_of_their_mean_size": 6.6}}}]}